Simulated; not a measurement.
{"formula": "Ta5AlGe2", "space_group": "I4/mcm", "property": "optical response and colour of a metal", "method": {"name": "r²SCAN", "program": "dft", "known_error": "In our tests on 21 metals, its reflectance near 633 nm missed the measured one by 4 percentage points in the median, but by 19 to 28 in copper, TiN and AuAl₂, and in an earlier test by 38 in VN."}, "notes": ["The spectrum is that of independent particles, without local fields or spin–orbit coupling. The free electrons' damping isn't calculated, but taken as 0.1 eV. The transitions between bands are smeared by 0.1 eV, and their lifetimes, which would smooth peaks and dips, are left out.", "A reflectance is a flat surface's at normal incidence, and the colour is that of its mirror reflection in daylight. They and ε are means over polarisations. The film is free-standing and has that mean ε, and the sunlight is AM1.5G. The sphere is far smaller than the wavelength, and a value for a range is a mean over photon energy.", "The lowest plasmon is taken as the first energy at which ε₁ rises through zero with an ε₂ under 2, or under 5 if that zero is sharp. The strongest peak of energy loss can lie far higher. Over 8 eV ε₁ often grazes zero, so the plasmon can be many eV wide, and another zero could have counted. Its energy hasn't been tested against measurement."], "values": {"unscreened_plasma_energy_of_free_electrons_eV": 2.47, "least_unscreened_plasma_energy_over_polarisations_eV": 2.4, "polarisation_of_plasmon_and_onset": "none, as they are those of the mean ε", "lowest_plasmon_eV": 20.38, "interband_onset_eV": null, "reflectance_percent": {"450 nm": 46, "550 nm": 51, "633 nm": 50, "650 nm": 51}, "permittivity_at_633_nm": {"ε1": 5.1, "ε2": 20}, "interband_ε2": {"0.5 eV": 73, "0.75 eV": 53, "1 eV": 38, "1.25 eV": 31, "1.5 eV": 26, "2 eV": 20, "3 eV": 15, "5 eV": 12}, "colour_CIELAB": {"L*": 76, "a*": -1, "b*": 4, "C*": 4}, "sunlight_absorbed_by_an_opaque_piece_percent": 45, "daylight_through_a_10_nm_film_percent": 23, "width_of_hyperbolic_range_eV": 0.0, "absorption_of_a_small_sphere_in_water_um2_per_um3": {"400 to 700 nm": 13, "700 to 1350 nm": 4.9}, "mean_interband_ε2_from_800_to_2500_nm": 42}, "structure": {"cell": {"a": 6.665, "c": 12.024}, "sites": [["Ta", "4c", 0, 0, 0], ["Ta", "16l", 0.1626, 0.6626, 0.1526], ["Al", "4a", 0, 0, 0.25], ["Ge", "8h", 0.3653, 0.8653, 0]], "relaxed_in": "r²SCAN", "starting_structure": "a guess, made by putting other elements into another crystal's structure, and relaxing or resizing it with learned potentials"}, "ground_state": {"method": "r²SCAN", "program": "dft", "energy_above_hull_meV_per_atom": 0, "magnetic_order": "none"}, "notes_on_the_results": {"notes": ["The free electrons' plasma energy is 2.47 eV (2.4 across c and 2.6 along c). The mean ε₁ first rises through zero at 0.29 eV, but with an ε₂ of 119 that is too damped to count as a plasmon. The lowest zero that is sharp, or has little loss, is the plasmon at 20.38 eV.", "The mean ε₂ of the transitions between bands is already over 1 at 0.3 eV, the lowest energy that is looked at, so no onset is given. A clear window, in which it stays under 1 just above the plasmon, is looked for only where the plasmon lies under 5 eV.", "The absorption of a small sphere of it in water has no strong, clear peak between 0.5 and 5 eV, but rises to 40 μm² per μm³ by 5 eV. The sphere's plasmon needs ε₁ near −3.5 and a small ε₂.", "From 6.24 eV to 7.26 eV, ε₁ is negative for one polarisation and positive for another, and that is the widest of several such stretches. But to count as hyperbolic it has to be larger in size than ε₂ in both, and no such range is 0.05 eV wide. Within that stretch it comes nearest at 6.64 eV, where ε is 1.1 + 8.8i across c and −3.0 + 9.3i along c.", "The remaining notes are on the crystal's structure and ground state.", "Spin–orbit coupling takes the ground state's density of states at the Fermi level from 0.18 to 0.11 per eV per atom."]}, "run_times": {"this_property": ["r²SCAN single point with independent-particle optics (16 atoms, 245 k-points, 227 bands, k·p interpolation between the k-points): 2.5 min on 4 vCPUs (AMD EPYC)."]}}